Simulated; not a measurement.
{"material": "amorphous Cu₅₀Hf₅₀", "nominal_atomic_percent": {"Cu": 50.0, "Hf": 50.0}, "how_its_cells_were_made": "The learned potential PET-MAD-S 1.6 cooled 6 melts of about 100 atoms (starting temperature 2000 to 2200 K) at 16 to 18 K/ps, with its pressure corrected to DFT's, to 45% of their starting temperature, and then to 300 K in a few ps. VASP, in r²SCAN at one k-point, without spin, then relaxed each glass's atoms and volume at 0 K. So fast a quench leaves more disorder than a real glass has, and the composition may really crystallise or unmix.", "cell": "Number 2 of 6. One cell's values scatter about the glass's.", "atoms_in_the_cell": {"Cu": 50, "Hf": 50}, "structure": {"method": "A learned potential's quench, relaxed in r²SCAN by VASP.", "cubic_cell_side_angstrom": 11.895, "positions_angstrom": {"Cu": [[7.05, 6.85, 6.95], [4.8, 1.94, 2.27], [10.16, 0.07, 2.63], [11.73, 8.68, 5.75], [10.81, 6.74, 4.12], [0.26, 5.51, 5.82], [7.84, 9.42, 10.39], [1.16, 0.48, 6.12], [10.2, 6.19, 9.54], [9.24, 2.92, 7.2], [0.35, 11.49, 1.55], [4.75, 0.68, 7.42], [2.58, 2.99, 2.45], [8.16, 6.53, 4.53], [6.64, 7.6, 11.41], [11.24, 11.14, 4.74], [8.4, 10.58, 3.42], [3.82, 10.41, 8.5], [8.8, 8.13, 2.53], [3.14, 11.43, 10.65], [10.77, 1.35, 5.95], [8.53, 0.72, 7.39], [4.74, 4.16, 0.8], [6.81, 11.51, 5.76], [11.08, 7.0, 1.63], [5.49, 4.8, 7.25], [0.45, 4.88, 9.52], [6.08, 2.23, 0.04], [5.95, 1.53, 4.39], [0.65, 2.32, 1.1], [5.19, 0.83, 9.95], [0.22, 6.88, 10.96], [2.56, 0.58, 2.21], [8.4, 3.01, 0.44], [5.7, 8.89, 7.35], [7.52, 4.57, 5.73], [5.04, 11.82, 0.57], [2.69, 6.21, 9.63], [10.12, 3.34, 9.53], [11.86, 9.07, 0.16], [2.11, 4.01, 4.78], [9.49, 8.73, 4.7], [10.68, 4.8, 7.65], [7.17, 11.62, 11.19], [4.88, 3.83, 4.91], [8.07, 8.88, 7.93], [8.0, 7.13, 9.45], [2.54, 3.67, 9.17], [3.74, 2.93, 7.07], [9.13, 11.41, 9.66]], "Hf": [[9.45, 10.36, 0.47], [1.72, 7.23, 4.53], [10.7, 4.57, 11.78], [9.6, 10.43, 6.59], [9.1, 5.44, 2.29], [2.5, 0.98, 8.52], [6.48, 2.41, 6.87], [2.16, 4.71, 11.8], [7.85, 4.75, 8.55], [4.22, 8.44, 3.28], [9.95, 2.71, 2.39], [6.84, 8.95, 4.8], [0.66, 2.41, 10.42], [2.13, 8.77, 10.16], [6.88, 3.54, 2.96], [2.84, 5.32, 7.04], [11.36, 9.29, 2.89], [5.3, 6.83, 9.08], [0.42, 1.55, 3.72], [0.92, 10.22, 7.57], [6.71, 11.12, 8.41], [11.05, 0.79, 8.47], [10.12, 4.05, 4.97], [0.51, 7.1, 8.03], [7.75, 2.01, 9.78], [7.06, 5.02, 11.65], [3.54, 5.38, 2.81], [0.39, 4.69, 2.76], [10.56, 9.15, 9.4], [6.33, 6.51, 2.44], [2.85, 10.02, 1.05], [5.05, 6.48, 5.31], [0.75, 3.11, 7.01], [9.65, 7.05, 6.72], [3.29, 1.52, 4.85], [8.58, 1.28, 4.66], [10.18, 1.17, 11.65], [5.04, 3.66, 9.68], [4.21, 10.57, 5.87], [9.27, 7.47, 11.81], [5.12, 9.72, 10.7], [0.55, 11.29, 10.76], [1.94, 10.56, 4.08], [3.34, 1.91, 11.85], [1.66, 7.29, 1.45], [4.99, 11.25, 3.19], [3.09, 8.18, 7.11], [4.25, 7.05, 0.19], [7.54, 0.67, 1.75], [6.74, 9.39, 1.47]]}}, "density": {"method": "The volume that VASP's r²SCAN gave after the learned potential's quench.", "known_error": "Against 31 measured amorphous metals it was 3% high on average, and its root-mean-square error in a change was 9%.", "g_per_cm3": 11.9}, "resistivity": {"method": "Calculated by the Kubo–Greenwood formula, in r²SCAN without spin, by our plane-wave PAW DFT code, at 500 eV on a shifted 3×3×3 mesh. The formula's delta function is broadened to a half-width of 0.1 eV at 1/e of its height. The conductivity is averaged over the axes. The structure is VASP's relaxed one, with no thermal motion, so the temperature enters only by the Fermi function. Spin–orbit coupling, localisation beyond the cell, and a real sample's impurities, voids and surfaces are left out.", "known_error": "It narrowly missed our bar on 93 measured amorphous metals with under 40% of Mn, Fe and Co. It was about 10% low on average, and the root-mean-square error of the logarithm was 26% (32% among films), against 53% for one constant. By a split made afterwards, the 71 that are based on transition metals give 21% against 28%, with 83% of clearly different pairs in the right order, where our bar is 85%. All ten that measure over 300 µΩ cm came out at 0.4 to 0.7 of that. Only one of the 93 held nitrogen, and none was a boride or phosphide of an early transition metal.", "cautions": ["Some of these results are doubtful; see the notes after them."], "at_300_k_microohm_cm": 179.0, "at_other_broadenings_microohm_cm": {"0.05 eV": 189.0, "0.2 eV": 172.0, "0.4 eV": 168.0}, "notes_on_the_results": {"cautions": ["In this cell, the program found no broadening at which the conductivity is level at 300 K.", "Among the checked alloys that were calculated at 100 to 200 µΩ cm, one constant did as well as this method (22%), so a small difference from another such alloy may not be real."]}}, "density_of_states": {"method": "Our sums over the same levels, in r²SCAN without spin, by our plane-wave PAW DFT code, each broadened by exp(−x²/s²) with s = 0.15 eV, and counting both spins.", "known_error": "It wasn't checked against measurements. A measured Sommerfeld coefficient is larger than the bare one, by the electrons' coupling to vibrations and spins.", "at_the_fermi_level_per_ev_and_atom": 0.74}, "run_times": ["r²SCAN ground state and Kubo–Greenwood sums in our DFT code (100 atoms): 596 s on 16 vCPUs (AMD EPYC)."]}